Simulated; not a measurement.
{"formula": "Li2Pb3Br8", "space_group": "C2/m", "property": "band gap", "method": {"name": "HSE06, without phonons or spin–orbit coupling, but for the values that name the coupling", "program": "dft", "known_error": "In our tests on ten halides of Tl or Pb, HSE06 without spin–orbit coupling missed the measured gap by 0.3 eV on average, either way."}, "notes": ["The change that spin–orbit coupling makes to the gap is from HSE06 made self-consistent with it.", "In our tests on five halides of Tl or Pb, HSE06's gap with the coupling was 0.4 to 1.0 eV narrower than the measured one.", "Coordinates of k are in the reciprocal axes of the conventional cell."], "structure": {"cell": {"a": 13.804, "b": 8.755, "c": 7.46, "beta": 111.16}, "sites": [["Li", "4i", 0.336, 0, 0.8851], ["Pb", "2a", 0, 0, 0], ["Pb", "4h", 0, 0.2645, 0.5], ["Br", "4i", 0.1323, 0, 0.7496], ["Br", "4i", 0.3656, 0, 0.2431], ["Br", "8j", 0.1297, 0.2516, 0.2511]], "relaxed_in": "r²SCAN+rVV10", "starting_structure": "a calculated one from the Alexandria database"}, "values": {"band_gap_eV": 3.74, "gap_type": "direct", "valence_top_at": "zone-boundary point k = (1, 0, 0)", "conduction_bottom_at": "zone-boundary point k = (1, 0, 0)", "least_direct_gap_eV": 3.74, "band_gap_with_spin_orbit_eV": 3.22, "least_direct_gap_with_spin_orbit_eV": 3.22}, "ground_state": {"method": "r²SCAN+rVV10", "program": "dft", "energy_above_hull_meV_per_atom": 52, "band_gap_eV": 3.27, "band_gap_with_spin_orbit_eV": 2.74, "magnetic_order": "none"}, "run_times": {"this_property": ["HSE06 single point with band energies (13 atoms, 18 k-points, bands at 5 k-points): 11 s on 16 vCPUs (AMD EPYC 9R45).", "HSE06 single point (13 atoms, 8 k-points): 5 s on 16 vCPUs (AMD EPYC).", "HSE06+SOC single point (13 atoms, 8 k-points): 25 s on 16 vCPUs (AMD EPYC 9R45).", "Together these used 11 vCPU-minutes."]}}